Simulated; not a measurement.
{"formula": "Ca3Pt2Au", "space_group": "P4/mmm", "property": "orbital make-up of the electronic states", "method": {"name": "r²SCAN, with Löwdin's projections of the states", "program": "our DFT code", "known_error": "In our tests on 61 crystals, our DFT code and VASP agreed within 0.05 eV on a centre and 1 point on a share nine times in ten, but another choice of orbitals often changes a share by 10 to 60% of itself, and typically moves a centre by 0.1 eV, or by 0.3 for an early metal's d and 0.7 for a metal's p."}, "notes": ["Our DFT code projects the states on free atoms' orbitals, made orthogonal by Löwdin's method, and our own script averages over energy, so counts and shares are approximate.", "A shell's centre is the mean energy of the middle 80% of its filled states, over all its element's atoms, and its marks are the means around their 10% and 90% points. Its count includes its share of the bonds, so a formally empty shell has one too.", "Energies are from the Fermi level, and states are counted down to −12 eV. A shell may have gaps between its marks, so its centre is a mean and needn't be a level. Weight in a distant band can pull a mark far out, and the centre too.", "Densities of states are of both spins, and are converged to about 5%, except beside narrow peaks and in dips. Those at the Fermi level are averaged over about 0.1 eV, so beside a steep edge they take in its tail.", "The empty d shell of Ca is projected on for the shares, and not for the counts.", "The d shell of Ca is wide enough to take in part of the neighbours' states, so its weight at the Fermi level can be too high.", "These states are calculated without spin–orbit coupling, which would split Au 5d and Pt 5d."], "caution": "Some of these results are doubtful; see the notes after them.", "structure": {"cell": {"a": 3.517, "c": 10.55}, "sites": [["Ca", "1a", 0, 0, 0], ["Ca", "2g", 0, 0, 0.3201], ["Pt", "2h", 0.5, 0.5, 0.1624], ["Au", "1d", 0.5, 0.5, 0.5]], "relaxed_in": "r²SCAN", "starting_structure": "a calculated one from the Alexandria database"}, "values": {"filled_shells": {"Pt 5d": {"electrons_per_atom": 9.5, "centre_eV": -2.79, "lower_mark_eV": -3.6, "upper_mark_eV": -1.9}, "Au 5d": {"electrons_per_atom": 9.9, "centre_eV": -4.77, "lower_mark_eV": -5.2, "upper_mark_eV": -4.0}}, "states_at_the_fermi_level_per_eV_per_atom": 0.3, "mean_states_per_eV_per_atom_in_ranges_from_the_fermi_level": {"−1.5 to 0 eV": 0.29, "−0.3 to 0 eV": 0.23, "0 to 0.3 eV": 0.41, "0 to 1.5 eV": 0.49}, "shares_at_the_fermi_level_percent": {"Ca 3d": 44, "Pt 5d": 9, "Au 5d": 2, "the rest": 45}, "states_at_the_fermi_level_per_eV_per_atom_of_its_element": {"Ca 3d": 0.27, "Pt 5d": 0.082, "Au 5d": 0.03}}, "ground_state": {"method": "r²SCAN", "program": "our DFT code", "energy_above_hull_meV_per_atom": 33, "magnetic_order": "none"}, "notes_on_the_results": {"notes": ["Within 1.5 eV of the Fermi level the density of states, per eV and atom and averaged over about 0.1 eV, is highest (0.56) at +0.85 eV. Within 1.5 eV of the Fermi level it is lowest (0.18) at −0.40 eV.", "The rest of the states lies in shells that aren't named, such as most elements' outer s, or in no orbital, as between the atoms. At the Fermi level it is so large that the named shells are a poor description. Most metals' empty p shells aren't projected on, so their neighbours' counts and shares take in part of that weight."]}, "run_times": {"this_property": ["Our DFT code, r²SCAN single point with density of states, 2 runs (6 atoms, 400 k-points, 2,527-point k-mesh for the density of states): 31 to 32 s each on 4 vCPUs (AMD EPYC).", "Of these, the runs added for the analysis of the shells (methods run: r²SCAN) used 2.1 vCPU-minutes.", "Of these, the runs added for the analysis of the Fermi level (methods run: r²SCAN) used 2.1 vCPU-minutes.", "A calculation may also rest on runs that weren't added for it."]}}